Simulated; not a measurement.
{"series": "Knocking Cu, kicked with any ligands of its own, off bare Cu(111), along the normal, after a modification (3 in the cell, or 4.6 per nm²)", "what_changes": "the modifier, and with it the site", "about": "These values are gathered from the members' own records, and the series may have further members that aren't given here. A pair of members is compared in the methods that have both. The methods disagree on it if two put it in opposite orders, each by more than any stated margin, and it's otherwise too close to tell if one is within that margin. Signs are counted likewise. A percentage is null where the mean size is within the margin. Agreement between methods doesn't show that they're right.", "quantities": [{"quantity": "the least kick that takes it off, in eV", "methods_and_checks": ["Molecular dynamics in r²SCAN in VASP, on few k-points, with each threshold found to within 3%. Where surfaces are compared, each has one site, chosen for its few bonds to the host, and beside a foreign atom if any is. It needn't be the easiest site. A group's atoms all get the same velocity, and the threshold for a recoil of just one of them could be quite different. A sample was searched again in other functionals. Three thresholds in r²SCAN were checked against electron-beam damage. A threshold's largest part is the energy to free an atom, which was checked by 24 elements' cohesive energies, without zero-point or spin–orbit terms. In r²SCAN those are a mean of 0.36 eV (6%) off, and the differences between elements 0.51 eV (25%), of which 94% have the right sign. The three thresholds meet the marks that were set beforehand, but those differences miss theirs, of 20%, so a comparison between elemental solids is rough."], "members": [{"member": "added F: Cu from atom 48, with 10 bonds to Cu and F", "note": "It probably has to squeeze past another atom. Its own record lists doubts.", "r²SCAN": 5.5}, {"member": "added H: Cu from atom 52, with 11 bonds to Cu and H", "r²SCAN": 5.33}, {"member": "added O: Cu from atom 48, with 10 bonds to Cu and O", "note": "It probably has to squeeze past another atom.", "r²SCAN": 6.79}]}, {"quantity": "the frozen removal energy, in eV", "methods_and_checks": ["In VASP, on few k-points. The energy to take the kicked atoms far away with every atom frozen, theirs and the slab's, as single points on the r²SCAN structure. The slab and the free atoms are each neutral, and each the lowest that a few starting spins led to. The other methods start from r²SCAN's electronic states, and only rVV10 has long-range dispersion. Nothing relaxes, so it's more than a desorption energy. It can't be measured."], "members": [{"member": "added F: Cu from atom 48, with 10 bonds to Cu and F", "note": "Its own record lists doubts.", "r²SCAN": 4.56, "r²SCAN+rVV10": 4.85, "PBEsol": 4.81, "RPBE": 3.28}, {"member": "added H: Cu from atom 52, with 11 bonds to Cu and H", "r²SCAN": 4.97, "r²SCAN+rVV10": 5.23, "PBEsol": 5.26, "RPBE": 3.78}, {"member": "added O: Cu from atom 48, with 10 bonds to Cu and O", "r²SCAN": 5.19, "r²SCAN+rVV10": 5.46, "PBEsol": 5.41, "RPBE": 3.81}], "agreement": {"margin": 0.1, "all methods": {"on_each_member's_sign": {"agree": 3, "disagree": 0}, "on_each_pair's_order": {"agree": 2, "disagree": 0, "too_close_to_tell": 1}}, "r²SCAN+rVV10 against r²SCAN": {"on_each_member's_sign": {"agree": 3, "disagree": 0}, "on_each_pair's_order": {"agree": 3, "disagree": 0}, "mean_difference": 0.273, "mean_absolute_difference_as_percent_of_the_mean_size": 5.6, "mean_absolute_difference_in_changes_between_members_as_percent_of_their_mean_size": 4.8}, "PBEsol against r²SCAN": {"on_each_member's_sign": {"agree": 3, "disagree": 0}, "on_each_pair's_order": {"agree": 3, "disagree": 0}, "mean_difference": 0.253, "mean_absolute_difference_as_percent_of_the_mean_size": 5.2, "mean_absolute_difference_in_changes_between_members_as_percent_of_their_mean_size": 11.1}, "RPBE against r²SCAN": {"on_each_member's_sign": {"agree": 3, "disagree": 0}, "on_each_pair's_order": {"agree": 2, "disagree": 0, "too_close_to_tell": 1}, "mean_difference": -1.28, "mean_absolute_difference_as_percent_of_the_mean_size": 26.2, "mean_absolute_difference_in_changes_between_members_as_percent_of_their_mean_size": 30.2}}}]}